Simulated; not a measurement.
{"formula": "Ti4CuAu3", "space_group": "P4mm", "property": "orbital make-up of the electronic states", "method": {"name": "r²SCAN, with Löwdin's projections of the states", "program": "our DFT code", "known_error": "In our tests on 61 crystals, our DFT code and VASP agreed within 0.05 eV on a centre and 1 point on a share nine times in ten, but another choice of orbitals often changes a share by 10 to 60% of itself, and typically moves a centre by 0.1 eV, or by 0.3 for an early metal's d and 0.7 for a metal's p."}, "notes": ["Our DFT code projects the states on free atoms' orbitals, made orthogonal by Löwdin's method, and our own script averages over energy, so counts and shares are approximate.", "A shell's centre is the mean energy of the middle 80% of its filled states, over all its element's atoms, and its marks are the means around their 10% and 90% points. Its count includes its share of the bonds, so a formally empty shell has one too.", "Energies are from the Fermi level, and states are counted down to −12 eV, or −17 for Ti 3d. A shell may have gaps between its marks, so its centre is a mean and needn't be a level. Weight in a distant band can pull a mark far out, and the centre too.", "Densities of states are of both spins, and are converged to about 5%, except beside narrow peaks and in dips. Those at the Fermi level are averaged over about 0.1 eV, so beside a steep edge they take in its tail.", "The rest of the states lies in shells that aren't named, such as most elements' outer s, or in no orbital, as between the atoms. Most metals' empty p shells aren't projected on, so their neighbours' counts and shares take in part of that weight.", "These states are calculated without spin–orbit coupling, which would split Au 5d."], "values": {"filled_shells": {"Ti 3d": {"electrons_per_atom": 2.9, "centre_eV": -1.49, "lower_mark_eV": -4.9, "upper_mark_eV": -0.4}, "Cu 3d": {"electrons_per_atom": 9.7, "centre_eV": -3.02, "lower_mark_eV": -4.1, "upper_mark_eV": -2.4}, "Au 5d": {"electrons_per_atom": 9.6, "centre_eV": -5.34, "lower_mark_eV": -6.6, "upper_mark_eV": -3.6}}, "states_at_the_fermi_level_per_eV_per_atom": 0.51, "mean_states_per_eV_per_atom_in_ranges_from_the_fermi_level": {"−1.5 to 0 eV": 0.93, "−0.3 to 0 eV": 0.54, "0 to 0.3 eV": 0.48, "0 to 1.5 eV": 0.87}, "shares_at_the_fermi_level_percent": {"Ti 3d": 65, "Au 5d": 4, "Cu 3d": 1, "the rest": 30}, "states_at_the_fermi_level_per_eV_per_atom_of_its_element": {"Ti 3d": 0.66, "Cu 3d": 0.061, "Au 5d": 0.049}}, "structure": {"cell": {"a": 4.63, "c": 6.047}, "sites": [["Ti", "1a", 0, 0, 0], ["Ti", "1b", 0.5, 0.5, 0.0077], ["Ti", "2c", 0.5, 0, 0.7306], ["Cu", "1a", 0, 0, 0.5021], ["Au", "1b", 0.5, 0.5, 0.5108], ["Au", "2c", 0.5, 0, 0.2405]], "relaxed_in": "r²SCAN", "starting_structure": "a calculated one from the Open Quantum Materials Database"}, "ground_state": {"method": "r²SCAN", "program": "our DFT code", "energy_above_hull_meV_per_atom": 18, "magnetic_order": "none"}, "notes_on_the_results": {"notes": ["Within 1.5 eV of the Fermi level the density of states, per eV and atom and averaged over about 0.1 eV, is highest (1.95) at −0.80 eV. It stays above half of that from −1.13 to −0.63 eV. Within 1.5 eV of the Fermi level it is lowest (0.37) at +0.40 eV."]}, "run_times": {"this_property": ["Our DFT code, r²SCAN single point with density of states (8 atoms, 384 k-points, 2,156-point k-mesh for the density of states): 1.7 min on 4 vCPUs (AMD EPYC)."]}}